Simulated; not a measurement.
{"material": "amorphous Zr₅₀Ti₃₃Bi₁₇ oxide", "nominal_atomic_percent": {"Bi": 5.83, "O": 65.69, "Ti": 11.32, "Zr": 17.15}, "how_its_cells_were_made": "The learned potential PET-MAD-S 1.6 cooled 6 melts of about 100 atoms (starting temperature 3500 to 4200 K) at 78 to 250 K/ps, with its pressure corrected to DFT's, to 45% of their starting temperature, and then to 300 K in a few ps. VASP, in r²SCAN+rVV10 without spin, then relaxed each glass's atoms and volume at 0 K. Springs kept the hot anions from pairing. So fast a quench leaves more disorder than a real glass has, and the composition may really crystallise or unmix.", "cell": "Number 2 of 6. One cell's values scatter about the glass's.", "atoms_in_the_cell": {"Bi": 6, "O": 65, "Ti": 11, "Zr": 17}, "structure": {"method": "A learned potential's quench, last relaxed in r²SCAN+rVV10 by our DFT code.", "cubic_cell_side_angstrom": 10.784, "positions_angstrom": {"Bi": [[5.52, 6.51, 6.62], [7.63, 0.34, 9.81], [9.1, 2.6, 1.84], [8.93, 9.0, 1.89], [5.18, 2.98, 8.29], [3.03, 8.09, 3.93]], "O": [[1.8, 1.78, 3.29], [6.97, 7.57, 4.64], [9.92, 9.57, 4.97], [9.69, 2.03, 9.67], [7.09, 6.42, 9.63], [2.25, 9.96, 3.16], [9.22, 3.43, 3.81], [7.11, 10.11, 0.82], [9.17, 7.24, 0.01], [0.47, 9.02, 1.12], [5.01, 8.32, 3.09], [7.2, 2.96, 8.95], [6.33, 4.49, 3.67], [1.07, 0.69, 10.62], [9.25, 7.3, 3.36], [3.61, 4.39, 2.69], [2.14, 2.48, 6.06], [7.04, 2.53, 1.57], [1.08, 9.81, 8.25], [1.42, 10.47, 5.74], [0.11, 6.73, 5.15], [9.19, 4.53, 10.3], [8.96, 3.23, 6.77], [4.67, 7.62, 8.26], [10.35, 1.5, 5.24], [4.26, 4.39, 0.17], [8.96, 0.19, 6.99], [7.58, 9.84, 3.62], [7.18, 1.84, 4.44], [1.32, 3.73, 10.55], [4.27, 10.24, 1.29], [4.9, 8.63, 5.89], [2.19, 7.81, 6.5], [5.12, 5.09, 8.33], [0.18, 3.72, 8.27], [4.03, 1.92, 1.12], [0.57, 4.31, 5.37], [7.08, 9.36, 8.67], [1.1, 4.47, 2.82], [8.47, 5.56, 4.98], [0.68, 6.07, 0.73], [9.63, 0.62, 2.92], [5.11, 8.07, 0.01], [3.5, 9.95, 8.25], [2.96, 6.53, 10.33], [7.18, 7.68, 1.69], [0.51, 1.35, 7.69], [9.56, 6.05, 8.26], [8.77, 5.21, 2.08], [5.94, 3.1, 6.26], [2.58, 7.03, 2.13], [6.62, 10.52, 5.92], [2.96, 5.45, 5.25], [4.96, 10.78, 3.99], [7.48, 7.3, 7.05], [2.73, 1.73, 9.01], [4.29, 2.38, 4.04], [4.48, 0.87, 6.67], [2.49, 9.2, 10.38], [6.3, 5.4, 1.14], [5.36, 0.45, 9.36], [9.46, 9.7, 9.81], [9.81, 8.43, 7.24], [1.77, 5.87, 8.03], [0.71, 7.71, 9.58]], "Ti": [[1.56, 6.11, 6.24], [10.53, 10.12, 6.87], [6.06, 9.23, 4.48], [5.44, 1.46, 5.19], [8.11, 5.83, 0.3], [8.95, 3.41, 8.75], [1.65, 7.69, 0.67], [5.7, 8.97, 1.33], [0.47, 9.79, 10.11], [0.14, 2.81, 6.46], [0.88, 2.26, 9.51]], "Zr": [[2.43, 0.69, 7.17], [0.25, 5.6, 9.48], [2.5, 8.0, 8.51], [0.63, 0.27, 3.9], [3.59, 0.82, 2.73], [7.24, 6.22, 3.11], [2.43, 3.67, 4.29], [8.49, 0.36, 4.97], [2.41, 4.91, 1.11], [9.01, 7.57, 5.53], [5.36, 3.63, 1.83], [5.04, 6.14, 10.1], [3.59, 0.24, 10.28], [10.24, 5.31, 3.67], [8.57, 7.8, 8.82], [5.41, 9.76, 7.59], [7.66, 3.7, 5.18]]}}, "density": {"method": "The volume that VASP's r²SCAN+rVV10 gave after the learned potential's quench.", "known_error": "It was 4% from the measured density (root mean square) in 45 oxide glasses and dense films.", "g_per_cm3": 5.79}, "thermal_conductivity": {"method": "Calculated by the harmonic theory of Allen and Feldman, in r²SCAN+rVV10 without spin, by our plane-wave PAW DFT code. That relaxed the cell's atoms again at its volume, to 0.003 eV/Å, and found its force constants by perturbation theory, at 500 eV and Γ. They were interpolated to 4×4×4 wavevectors, with the long-ranged forces of the Born charges. A mode's diffusivity sums its couplings to the others by the heat flux, and we gave that sum's delta function a Gaussian's standard deviation of 1.2 meV, which is four spacings of the lower half of the modes. The modes have Bose–Einstein statistics, and the structure is frozen at every temperature. Anharmonicity, the long free paths of sound waves, any electrons' heat and a film's interfaces are left out.", "known_error": "It usually reads low, and it failed its check on films. For about 55 bulk oxide glasses at room temperature, it gave a median 0.8 of the measured value, and 0.65 to 1.1 for eight in ten. About a quarter of those were measured as diffusivities, which we multiplied by our own heat capacities. For 19 oxide and nitride films the median was 0.8 too, but that range was 0.5 to 1.6, and it predicted the changes between one laboratory's films no better than assuming none. In–Zn and In–Ga–Zn oxides read 0.45 to 0.75, and no oxide of Hf or Zr could be checked. Other temperatures are nearly unchecked, and the cold values can be much lower still, as Si₃N₄'s was at 100 K.", "at_300_k_w_per_m_k": 0.866, "along_x_y_and_z_at_300_k_w_per_m_k": [0.908, 0.88, 0.811], "by_temperature_w_per_m_k": {"100 K": 0.386, "150 K": 0.564, "200 K": 0.699, "250 K": 0.797, "300 K": 0.866, "400 K": 0.953, "500 K": 1.0, "600 K": 1.03}}, "dielectric_response": {"method": "Perturbation theory in r²SCAN+rVV10 by our DFT code, on a shifted 2×2×2 mesh, with the ions' part from the harmonic modes at Γ. One soft mode can dominate that part in a cell.", "known_error": "These weren't themselves checked against measurements. In 356 oxide cells both constants were a median 2% above those of a method in VASP, whose static constant erred by about 25% against measured oxides. That one was 1.6 to 1.8 times too high for five of nine films with much La or Zr, and only 0.4 to 0.6 of the four highest measured constants, those of Nb₂O₅, SrTa₂O₆, LaLuO₃ and a bismuth borate.", "electronic_dielectric_constant": 5.1, "static_dielectric_constant": 29.0, "mean_born_charges_e": {"Bi": 4.36, "O": -2.59, "Ti": 4.83, "Zr": 5.25}}, "notes_on_the_results": {"remarks": ["1 of the 6 melts showed Bragg peaks at first, and ended amorphous only when cooled again, faster."]}, "run_times": ["r²SCAN+rVV10 relaxation, perturbation theory with a field and Allen–Feldman sums in our DFT code (99 atoms): 533 s on 16 vCPUs (AMD EPYC)."]}